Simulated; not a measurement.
{"formula": "KPu2Br5", "space_group": "Immm", "property": "effective masses", "method": {"name": "r²SCAN+rVV10 without spin–orbit coupling or phonons, as the bare bands' conductivity masses, averaged over each edge's carriers at 300 K", "program": "The DFT code and BoltzTraP2 26.3.1"}, "notes": ["A carrier's mass is the harmonic mean over directions.", "The distance to the next band is the least at one k-point, among the states within 0.1 eV of the edge.", "The moments are held in their order, which a real crystal may have lost at 300 K. Another order, even of nearly the same energy, can halve or double a heavy mass.", "Values are capped at 50 mₑ. A heavier mass is only rough, and the interpolation's noise can make it far too light.", "In reality an actinide's 5f bands are much changed by spin–orbit coupling and by correlation, which are left out, so the figures for any edge that is made of them are only a rough guide.", "The remaining notes are on the crystal's structure and ground state.", "A partly filled 5f shell has several states in r²SCAN, and a calculation can end in one that is up to 0.1 eV per atom above the lowest, with another gap and another ranking of the magnetic orders. In our tests, r²SCAN put plutonium's dihalides, Pu₂Cl₅ and Pu₂Br₅ 50 to 150 meV per atom below mixtures of the metal and the trihalide. That is doubtful, since a study of the phase diagram of Pu and PuCl₃ found no lower chloride (Los Alamos report LADC-5728).", "r²SCAN puts the filled 5f levels of plutonium too high and the empty ones too low, so the real gap may be much wider than r²SCAN's, as it was by 1.5 to 2 eV in our tests of three dioxides.", "With spin–orbit coupling a gap in r²SCAN+rVV10 is usually too narrow, so it needn't be nearer the real one than the gap without.", "r²SCAN+rVV10 can choose the wrong magnetic order, or give one to a crystal that really has none."], "caution": "Some of these results are doubtful; see the notes after them.", "values": {"electron_mass_mₑ": 3.0, "electron_masses_by_direction_mₑ": {"along a": 0.99, "along c": "over 50", "along b": "over 50"}, "electron_density_of_states_mass_mₑ": 7.1, "effective_density_of_conduction_states_at_300_K_per_cm3": 4.7e+20, "distance_to_the_next_conduction_band_of_its_spin_eV": 0.03, "hole_mass_mₑ": 11, "hole_masses_by_direction_mₑ": {"along a": 3.8, "along c": "over 50", "along b": "over 50"}, "hole_density_of_states_mass_mₑ": 16, "effective_density_of_valence_states_at_300_K_per_cm3": 1.6e+21, "distance_to_the_next_valence_band_of_its_spin_eV": 0.0}, "structure": {"cell": {"a": 3.875, "b": 8.143, "c": 15.319}, "sites": [["K", "2a", 0, 0, 0], ["Pu", "4j", 0.5, 0, 0.3098], ["Br", "2d", 0.5, 0, 0.5], ["Br", "8l", 0, 0.2837, 0.3534]], "relaxed_in": "r²SCAN+rVV10", "starting_structure": "a calculated one from the Alexandria database"}, "ground_state": {"method": "r²SCAN+rVV10", "program": "dft", "energy_above_hull_meV_per_atom": 15, "magnetic_order": "antiferromagnetic", "kind_of_order_is_decided_in_this_method": false}, "notes_on_the_results": {"notes": ["Electrons: 0.99 mₑ along a, over 300 along c and over 300 along b, with a harmonic mean of 2.96. Their density-of-states mass, with all bands and valleys, is 7.08 mₑ. At the edge's own wavevector, the next band of its spin lies 0.03 eV higher. Among the states within 0.1 eV of the edge, that vertical distance is no smaller.", "Holes: 3.84 mₑ along a, 400 along c and 1200 along b, with a harmonic mean of 11.4. Their density-of-states mass, with all bands and valleys, is 15.7 mₑ. At the edge's own wavevector, the next band of its spin lies 0.01 eV lower. Among the states within 0.1 eV of the edge, that vertical distance falls to zero.", "HSE06 puts a band edge in another valley, so the masses may differ from these.", "The gap of these bands, 0.43 eV, is well under HSE06's, 0.75, so their edges may be other states than the real ones, or have other shapes.", "The magnetic cell is twice as large as the crystal's primitive cell. That folds the bands, so the next band can be the same one, brought from another wavevector.", "The remaining notes are on the crystal's structure and ground state.", "The ground state's moments on plutonium are the spins alone, without the orbital moments that spin–orbit coupling brings. The real moments on plutonium, and their order, may be quite different, or they may vanish.", "The magnetic order is undecided, since the lowest states are too close to rank with confidence.", "The gap depends on the order: in r²SCAN+rVV10 and on the same k-points, another state, with a net moment of 12.0 μB per formula unit, has a gap that is 0.12 eV narrower."], "on_the_method": {"known_error": "We have no test on magnets or on bands as narrow as its holes', whose masses depend strongly on the functional, and whose real carriers often hop as small polarons."}}, "run_times": {"this_property": ["r²SCAN+rVV10 single point with band energies, 6 runs (16 atoms, 120 k-points, spin-polarised): from 2.4 min (bands at 230 k-points) to 5.9 min (bands at 320 k-points) on 16 vCPUs (Intel Xeon), summing to 22 min.", "BoltzTraP2, band interpolation and Boltzmann transport (16 atoms, 20 bands, 437 irreducible k-points): 6 s on 4 vCPUs (AMD EPYC).", "Together these used 5.8 vCPU-hours."]}}